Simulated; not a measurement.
{"formula": "SrNiGeSi2", "space_group": "I4mm", "property": "Bader charges", "method": {"name": "r²SCAN, with Bader's analysis of the density", "program": "our DFT code", "known_error": "In our tests on over 100 crystals, our DFT code's and VASP's mean charges of an element differed by 0.01 e in the median, and by about 0.3 e at most, in perchlorates, where our DFT code's match a calculation with all the electrons."}, "notes": ["A Bader charge is not an oxidation state: in a salt it's usually smaller, and in an alloy it also counts how the atoms share the space.", "Our own script averages the atoms' charges, and gives any maximum of the density on a bond between two like atoms of a non-metal or metalloid to those atoms.", "Electrons between the atoms, as in an electride, count as an atom's unless the density has a maximum there."], "values": {"mean_charges_e": {"Sr": 1.34, "Ni": -0.69, "Ge": -0.59, "Si": -0.03}, "mean_basin_volumes_Å3": {"Sr": 16.9, "Ni": 15.7, "Ge": 20.9, "Si": 17.4}}, "structure": {"cell": {"a": 4.214, "c": 9.952}, "sites": [["Sr", "2a", 0, 0, 0], ["Ni", "2a", 0, 0, 0.3464], ["Ge", "2a", 0, 0, 0.5922], ["Si", "4b", 0, 0.5, 0.2501]], "relaxed_in": "r²SCAN", "starting_structure": "a calculated one from the Open Quantum Materials Database"}, "ground_state": {"method": "r²SCAN", "program": "our DFT code", "energy_above_hull_meV_per_atom": 58, "magnetic_order": "none"}, "run_times": {"this_property": ["Our DFT code, r²SCAN single point with Bader charges (5 atoms, 972 k-points): 23 s on 4 vCPUs (AMD EPYC)."]}}